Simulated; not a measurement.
{"formula": "AgGaGeSe4", "space_group": "I-4", "property": "spin–orbit splittings at the band edges", "method": {"name": "r²SCAN with spin–orbit coupling", "program": "dft", "known_error": "In our tests on 11 semiconductors with no atom heavier than tellurium, r²SCAN's split-off energies were typically 5% under the measured ones (in Carrier and Wei, arXiv:cond-mat/0403409), while its gaps are usually too narrow, and its spin splittings have had only one test against measurement (Sakano et al., arXiv:1205.3005)."}, "notes": ["The bands, and so the gap, were made self-consistent with spin–orbit coupling, with no atom moved.", "The remaining notes are on the crystal's structure and ground state.", "r²SCAN+rVV10 puts Cu's and Ag's filled d levels too high, so such a compound's gap is typically 0.6 to 1.1 eV too narrow, and can close."], "caution": "The crystal's structure or ground state is in some doubt; see the notes after the results.", "values": {"r²SCAN_gap_without_the_coupling_eV": 1.68, "r²SCAN_gap_with_the_coupling_eV": 1.63, "valence_top_at": "Γ", "conduction_bottom_at": "Γ", "valence_spin_splitting_meV": 0, "valence_spin_splitting_coefficient_α_eV_Å": "under 0.05", "conduction_spin_splitting_meV": 0, "conduction_spin_splitting_coefficient_α_eV_Å": "under 0.05"}, "measured": ["Measured on Ag0.5Ga0.5Ge0.5Se2 (alloy, I-42d): band gap 2.01 eV (UV-Vis diffuse reflectance).", "Measured on AgGaGeSe4 (tetragonal): band gap 2.27 eV."], "structure": {"cell": {"a": 5.887, "c": 10.25}, "sites": [["Ag", "2a", 0, 0, 0], ["Ga", "2b", 0, 0, 0.5], ["Ge", "2c", 0, 0.5, 0.25], ["Se", "8g", 0.2343, 0.2349, 0.3615]], "relaxed_in": "r²SCAN+rVV10", "starting_structure": "a calculated one from the Alexandria database"}, "ground_state": {"method": "r²SCAN+rVV10", "program": "dft", "energy_above_hull_meV_per_atom": 8, "magnetic_order": "none"}, "notes_on_the_results": {"notes": ["Without the coupling, neither edge is a threefold level that lies clear of the other bands, so no split-off energy is given.", "Spins at the valence edge: the band's two branches lie within 1 meV of each other. Near Γ they have no splitting that is linear in k, or one with a coefficient under 0.05 eV Å. The fit gives about 0.043, which is too small to be resolved here.", "Spins at the conduction edge: the band's two branches lie within 1 meV of each other. Near Γ they have no splitting that is linear in k, or one with a coefficient under 0.05 eV Å. The fit gives about 0.046, which is too small to be resolved here.", "The remaining notes are on the crystal's structure and ground state.", "The crystal lies 8 meV per atom above another structure of this formula, one from our own calculations in space group I-4 too but with its atoms arranged differently."]}, "run_times": {"this_property": ["r²SCAN single point, 2 runs (7 atoms): 9 s (4×4×4 k-mesh) and 16 s (245 k-points) on 4 vCPUs (AMD EPYC).", "r²SCAN single point with band energies, 3 runs (7 atoms, 4×4×4 k-mesh): from 10 s (bands at 13 k-points) to 15 s (bands at 63 k-points) on 4 vCPUs (AMD EPYC), summing to 35 s.", "r²SCAN+SOC single point with band energies (7 atoms, 4×4×4 k-mesh, with a search for the band edges over many further k-points): 25 s on 16 vCPUs (AMD EPYC).", "Together these used 11 vCPU-minutes."]}}